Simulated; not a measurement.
{"material": "amorphous Si₇₉Ti₁₃Al₈ oxide", "nominal_atomic_percent": {"Al": 2.7, "O": 66.22, "Si": 26.69, "Ti": 4.39}, "how_its_cells_were_made": "The learned potential PET-MAD-S 1.6 cooled 6 melts of about 100 atoms (starting temperature 4100 to 4300 K) at 89 to 94 K/ps, with its pressure corrected to DFT's, to 45% of their starting temperature, and then to 300 K in a few ps. VASP, in r²SCAN+rVV10 without spin, then relaxed each glass's atoms and volume at 0 K. Springs kept the hot anions from pairing. So fast a quench leaves more disorder than a real glass has, and the composition may really crystallise or unmix.", "cell": "Number 2 of 6. One cell's values scatter about the glass's.", "atoms_in_the_cell": {"Al": 4, "O": 68, "Si": 27, "Ti": 4}, "structure": {"method": "A learned potential's quench, last relaxed in r²SCAN+rVV10 by our DFT code.", "cubic_cell_side_angstrom": 11.532, "positions_angstrom": {"Al": [[6.99, 1.11, 10.34], [5.53, 5.87, 5.54], [6.45, 2.19, 3.44], [4.12, 2.86, 4.54]], "O": [[0.34, 0.44, 9.01], [0.17, 3.9, 3.52], [3.81, 0.95, 4.85], [4.65, 9.78, 10.02], [4.42, 11.48, 0.53], [3.31, 1.15, 7.77], [9.07, 7.01, 3.7], [2.92, 5.32, 7.39], [2.95, 8.88, 5.03], [2.64, 3.07, 3.38], [9.89, 6.83, 0.53], [10.48, 7.1, 5.93], [7.32, 6.62, 1.09], [11.48, 0.33, 0.15], [9.77, 1.94, 1.25], [3.0, 7.98, 2.54], [5.62, 2.38, 7.61], [6.02, 0.5, 3.54], [5.08, 1.5, 9.91], [5.01, 3.14, 2.9], [4.11, 5.78, 1.36], [2.08, 5.37, 9.92], [6.13, 4.77, 6.75], [5.63, 9.11, 0.85], [1.07, 3.65, 8.19], [7.81, 2.78, 2.65], [6.94, 8.46, 3.47], [10.25, 9.04, 10.55], [3.93, 10.42, 3.15], [2.03, 5.46, 2.46], [3.01, 3.09, 6.01], [7.99, 1.14, 8.93], [11.2, 8.9, 1.49], [8.08, 3.7, 9.02], [1.05, 1.7, 4.93], [10.68, 9.06, 4.1], [11.47, 9.56, 8.15], [1.38, 9.99, 3.14], [1.95, 7.1, 0.3], [8.8, 4.37, 0.77], [1.46, 11.21, 6.73], [2.21, 1.15, 10.66], [0.43, 7.4, 9.58], [0.02, 2.63, 10.35], [10.61, 11.23, 2.55], [3.58, 3.41, 9.1], [7.99, 7.74, 5.96], [8.26, 5.99, 10.23], [10.45, 4.8, 9.31], [0.07, 6.66, 3.55], [3.06, 7.76, 9.53], [10.2, 2.5, 8.05], [6.75, 5.98, 4.34], [8.6, 9.07, 1.09], [9.57, 7.95, 8.27], [7.39, 2.22, 0.08], [5.9, 2.73, 5.08], [2.24, 10.22, 9.15], [3.55, 3.06, 0.63], [6.75, 11.05, 10.93], [5.15, 10.21, 5.43], [1.57, 5.32, 5.16], [8.74, 5.73, 7.53], [5.01, 7.47, 5.88], [0.7, 1.7, 2.24], [3.97, 9.21, 7.51], [7.98, 2.67, 6.66], [4.12, 4.92, 4.89]], "Si": [[4.36, 2.11, 8.52], [10.46, 7.48, 4.35], [5.4, 10.33, 11.35], [2.8, 9.3, 3.46], [10.96, 0.94, 1.56], [9.18, 7.16, 6.92], [6.47, 3.24, 6.54], [1.02, 10.74, 8.22], [11.19, 3.4, 8.97], [11.34, 9.81, 2.82], [7.62, 7.3, 4.4], [1.85, 6.95, 10.21], [4.31, 8.89, 5.97], [8.57, 2.41, 8.16], [8.4, 2.83, 1.16], [0.91, 5.33, 3.69], [0.6, 1.12, 10.44], [2.79, 6.7, 1.61], [8.56, 5.9, 0.31], [2.42, 4.44, 8.67], [9.99, 8.45, 0.52], [3.51, 9.23, 9.04], [10.82, 8.48, 9.15], [2.85, 4.72, 5.9], [4.82, 11.25, 4.23], [8.86, 5.11, 9.02], [1.08, 2.54, 3.55]], "Ti": [[2.37, 1.12, 6.14], [3.8, 1.44, 11.33], [7.06, 8.32, 1.65], [3.71, 4.09, 2.03]]}}, "density": {"method": "The volume that VASP's r²SCAN+rVV10 gave after the learned potential's quench.", "known_error": "It was 4% from the measured density (root mean square) in 45 oxide glasses and dense films.", "g_per_cm3": 2.32}, "thermal_conductivity": {"method": "Calculated by the harmonic theory of Allen and Feldman, in r²SCAN+rVV10 without spin, by our plane-wave PAW DFT code. That relaxed the cell's atoms again at its volume, to 0.003 eV/Å, and found its force constants by perturbation theory, at 500 eV and Γ. They were interpolated to 4×4×4 wavevectors, with the long-ranged forces of the Born charges. A mode's diffusivity sums its couplings to the others by the heat flux, and we gave that sum's delta function a Gaussian's standard deviation of 1.4 meV, which is four spacings of the lower half of the modes. The modes have Bose–Einstein statistics, and the structure is frozen at every temperature. Anharmonicity, the long free paths of sound waves, any electrons' heat and a film's interfaces are left out.", "known_error": "It usually reads low, and it failed its check on films. For about 55 bulk oxide glasses at room temperature, it gave a median 0.8 of the measured value, and 0.65 to 1.1 for eight in ten. About a quarter of those were measured as diffusivities, which we multiplied by our own heat capacities. For 19 oxide and nitride films the median was 0.8 too, but that range was 0.5 to 1.6, and it predicted the changes between one laboratory's films no better than assuming none. In–Zn and In–Ga–Zn oxides read 0.45 to 0.75, and no oxide of Hf or Zr could be checked. Other temperatures are nearly unchecked, and the cold values can be much lower still, as Si₃N₄'s was at 100 K.", "at_300_k_w_per_m_k": 0.887, "along_x_y_and_z_at_300_k_w_per_m_k": [0.773, 0.933, 0.955], "by_temperature_w_per_m_k": {"100 K": 0.45, "150 K": 0.621, "200 K": 0.739, "250 K": 0.824, "300 K": 0.887, "400 K": 0.973, "500 K": 1.03, "600 K": 1.06}}, "dielectric_response": {"method": "Perturbation theory in r²SCAN+rVV10 by our DFT code, on a shifted 2×2×2 mesh, with the ions' part from the harmonic modes at Γ. One soft mode can dominate that part in a cell.", "known_error": "These weren't themselves checked against measurements. In 356 oxide cells both constants were a median 2% above those of a method in VASP, whose static constant erred by about 25% against measured oxides. That one was 1.6 to 1.8 times too high for five of nine films with much La or Zr, and only 0.4 to 0.6 of the four highest measured constants, those of Nb₂O₅, SrTa₂O₆, LaLuO₃ and a bismuth borate.", "electronic_dielectric_constant": 2.34, "static_dielectric_constant": 4.44, "mean_born_charges_e": {"Al": 2.68, "O": -1.68, "Si": 3.27, "Ti": 3.81}}, "run_times": ["r²SCAN+rVV10 relaxation, perturbation theory with a field and Allen–Feldman sums in our DFT code (103 atoms): 510 s on 16 vCPUs (AMD EPYC)."]}